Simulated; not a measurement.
{"material": "amorphous SiO₂/largely crystalline HfO₂ with an oxide layer of 75% Dy and 25% Gd", "family": "dipole layers between amorphous silica and largely crystalline hafnia", "design": {"dopant": "Gd", "codopant": "Dy", "share": 75}, "added_cations_1e14_per_cm2": {"Dy": 5.44, "Gd": 1.81}, "method": "Learned potentials made this structure. NEP89 quenched the two films, and PET-MAD relaxed them, and then, with every mass set to 25 u, melted the middle of the stack at 5000 K, held it at 3200 K for 4.5 ps, cooled it to 1400 K in 9 ps and then to 100 K, and relaxed it. r²SCAN in VASP at 420 eV (PAW, Γ point, dipole correction) then relaxed it for up to 12 steps, towards 0.12 eV/Å. Atoms tagged 0 stayed where the potentials put them, and those tagged 2 moved as one body. A threshold shift is the vacuum step of a blank, which is the same stack with a layer of HfO₂, less this stack's. The learned potential is poor for open 4f shells, so it melted Y in place of Dy, and only the DFT relaxation tells the two apart. There Dy is trivalent, with its 4f electrons held in the core, so their levels are left out of the gap. The learned potential is poor for open 4f shells, so it melted Y in place of Gd, and only the DFT relaxation tells the two apart. There Gd is trivalent, with its 4f electrons held in the core, so their levels are left out of the gap. Our DFT code has no PAW file of Eu, Gd or Yb with 4f in the core, so VASP calculated these cells. The undoped ones are our DFT code's.", "check_against_measurements": "This method missed its check: for six elements, differences between mean shifts were 0.32 V off, where 0.25 was allowed and predicting no change gives 0.44. That supports a large change's direction, and not its size. The other quantities are unchecked. Measured with Dy alone, in other stacks: about −0.25 V from a 1 nm cap, of which an unknown share reached the interface (Van Elshocht et al., Journal of Vacuum Science and Technology B 27, 209, 2009). Measured with Gd alone, in other stacks: about −0.35 V from a cap of unknown dose, though +0.11 V without the gate's silicon overlayer (Caraveo-Frescas et al., Applied Physics Letters, 2012).", "limits": "There is no silicon channel, gate metal or fixed charge, and the layer was put at the interface by hand. The potentials have no explicit long-range electrostatics. PET-MAD's energies favour large dipoles more than r²SCAN's do, so it probably exaggerates differences between layers. The slab's free faces can set its gap. The melt's height is fixed by an assumed volume for each oxide, which the added thickness mostly repeats.", "note": "This is one small glass. Its step scatters from glass to glass by 0.6 to 1.2 V, depending on the layer, so only the mean of many is a prediction. A state's shares are of its weight inside VASP's PAW spheres, and another division would give other shares.", "caution": "Some of these results are doubtful; see the notes after them.", "zero_of_the_shifts": "The blank only adds HfO₂ to HfO₂, which should shift nothing, yet its vacuum step lies 0.26 ± 0.05 V from that of the stack with no layer, for an unknown cause. So the zero of these shifts is unsure by about that much, and those from the blank were mostly more negative than the measured ones.", "threshold_shift_of_all_cells_V": {"mean": -0.451, "standard_error": 0.075, "cells": 128, "mean_from_the_stack_with_no_layer": -0.186}, "r2SCAN": {"vacuum_step_hafnia_less_silica_eV": -1.447, "slab_gap_eV": 3.701, "highest_filled_state_shares": {"Si": 0.0, "O": 0.8, "Hf": 0.02, "Gd": 0.0, "Dy": 0.17}, "lowest_empty_state_shares": {"Si": 0.0, "O": 0.14, "Hf": 0.86, "Gd": 0.0, "Dy": 0.0}, "threshold_shift_V": -0.154, "largest_force_left_eV_per_angstrom": 0.761, "dopants": {"Dy": {"effective_coordination_number": 4.73, "oxygen_bond_angstrom": 2.217, "share_of_its_oxygens_on_Si": 0.3, "share_of_its_oxygens_on_Hf": 0.57}, "Gd": {"effective_coordination_number": 6.34, "oxygen_bond_angstrom": 2.344, "share_of_its_oxygens_on_Si": 0.25, "share_of_its_oxygens_on_Hf": 0.67}}, "Si_O_Si_bridges": 45, "oxygens_on_one_Si": 6, "O_O_bonds": 0}, "structure_from_the_learned_potentials": {"cell_angstrom": [10.5, 10.5, 29.0], "elements": "Si Si Si Si O Si O O O O O O O O Si O Si O O O O Si Si O Si O Si Si O Si O Si O O Si O O Si Si O Si O O O Si O Si O O O O O O O O Si O O O Si O O O O O O Si O O O Si O O O O Hf Hf Hf O O Hf O Hf O Hf O O Hf O O Hf Hf O O Hf Hf O O Hf Hf O O O O Hf O O Hf O Hf O O Hf O O O O O O O Hf O O O O Hf Hf O O O O O Hf Hf O O O O O O O O Hf Hf O Gd O O Dy Dy Dy O O O O O Dy O O O Dy Dy Gd O", "tags": "10110101010010101001100110010000001010010001110011011111001011010101111012222222211112211112212111111122111221212121221211121121221112221212222211111111111111111111", "positions_angstrom": [[5.296, 1.207, 10.902], [0.029, 0.477, 6.152], [2.774, 2.121, 12.272], [1.246, 1.22, 9.788], [0.359, 4.674, 5.513], [9.286, 2.56, 10.948], [9.82, 3.483, 7.535], [8.65, 9.042, 11.937], [0.684, 6.24, 7.723], [6.67, 0.474, 11.434], [0.181, 1.954, 5.501], [3.672, 9.9, 7.804], [9.964, 7.384, 10.126], [10.15, 7.222, 5.524], [4.733, 3.858, 9.406], [7.643, 7.976, 5.602], [10.339, 6.108, 9.143], [6.54, 6.491, 7.4], [8.519, 3.264, 5.232], [4.649, 0.003, 10.05], [0.867, 8.465, 11.957], [5.299, 6.483, 8.412], [2.772, 0.63, 7.203], [0.801, 3.304, 16.371], [8.128, 10.362, 11.084], [7.267, 3.893, 7.454], [9.726, 9.904, 8.673], [2.146, 4.87, 10.96], [4.418, 3.445, 7.904], [9.18, 8.419, 6.029], [9.658, 9.838, 5.353], [4.358, 3.107, 6.333], [4.987, 6.878, 5.321], [2.139, 1.494, 8.431], [8.115, 3.101, 13.809], [1.559, 10.446, 6.361], [4.477, 2.818, 19.632], [0.732, 6.16, 6.093], [6.57, 6.749, 5.812], [5.142, 7.988, 9.061], [3.713, 6.039, 5.984], [9.44, 8.628, 7.648], [3.912, 6.239, 7.588], [5.522, 2.586, 10.045], [4.07, 9.214, 9.255], [2.496, 6.345, 11.554], [8.556, 4.02, 8.409], [9.779, 0.637, 7.597], [4.392, 1.791, 12.122], [7.753, 1.615, 14.415], [2.232, 6.563, 5.591], [0.232, 2.443, 10.174], [5.554, 5.273, 9.468], [9.46, 6.901, 12.899], [8.348, 3.158, 9.762], [9.882, 7.875, 11.696], [7.074, 5.351, 5.161], [8.817, 5.601, 8.732], [8.856, 3.349, 12.308], [9.993, 3.36, 5.924], [0.744, 5.12, 10.116], [2.178, 1.149, 11.098], [3.708, 4.437, 5.636], [0.511, 10.243, 9.602], [3.584, 1.677, 6.244], [2.143, 3.674, 12.119], [7.146, 3.866, 5.83], [3.289, 4.233, 10.017], [2.838, 8.563, 10.1], [8.345, 9.977, 9.532], [2.424, 8.009, 11.598], [5.812, 2.971, 5.6], [0.815, 5.428, 20.154], [0.793, 6.632, 23.786], [7.796, 6.632, 23.779], [4.296, 0.013, 22.308], [6.045, 2.678, 23.409], [7.795, 0.015, 22.31], [6.045, 4.148, 22.016], [9.548, 6.677, 21.823], [9.544, 2.677, 23.415], [6.149, 5.356, 18.243], [2.67, 6.71, 16.43], [7.844, 0.218, 20.023], [0.729, 9.4, 18.675], [6.046, 6.676, 21.823], [9.546, 4.149, 22.024], [4.418, 4.094, 17.861], [8.353, 6.566, 15.501], [2.658, 2.829, 18.055], [7.857, 9.628, 18.081], [7.796, 5.263, 22.306], [7.791, 3.825, 23.836], [0.843, 8.019, 20.187], [0.796, 5.265, 22.311], [7.861, 4.203, 18.636], [4.374, 0.319, 20.14], [4.104, 7.899, 19.34], [0.792, 3.984, 18.224], [2.694, 1.566, 19.675], [2.424, 0.082, 18.284], [9.736, 0.292, 18.089], [2.542, 1.429, 21.826], [2.544, 9.401, 22.025], [9.545, 1.588, 19.71], [7.798, 2.858, 20.103], [1.762, 7.79, 17.929], [0.793, 0.015, 22.311], [6.047, 1.425, 21.826], [5.811, 6.763, 19.661], [2.542, 6.68, 21.828], [0.726, 0.232, 20.23], [4.295, 5.264, 22.307], [7.975, 9.948, 16.127], [4.297, 6.63, 23.781], [6.443, 2.911, 17.842], [9.544, 9.4, 22.02], [4.296, 3.823, 23.834], [3.507, 8.426, 16.023], [6.046, 9.398, 22.019], [6.066, 1.607, 19.66], [2.463, 5.337, 18.097], [7.834, 5.782, 20.134], [0.795, 1.383, 23.786], [4.37, 5.672, 16.394], [9.732, 6.707, 19.732], [2.545, 2.677, 23.411], [1.014, 0.368, 15.644], [7.794, 9.074, 23.836], [0.792, 9.075, 23.837], [9.313, 2.815, 18.018], [0.8, 2.682, 19.761], [2.475, 6.747, 19.696], [2.544, 7.928, 23.413], [4.296, 9.072, 23.835], [0.795, 3.825, 23.839], [6.494, 8.222, 18.44], [7.795, 1.382, 23.785], [4.226, 5.525, 20.173], [4.294, 1.381, 23.78], [2.545, 4.15, 22.022], [9.545, 1.428, 21.829], [6.046, 7.926, 23.409], [9.544, 7.926, 23.409], [9.361, 8.291, 18.553], [9.752, 1.538, 16.025], [1.347, 6.342, 15.116], [9.346, 3.479, 14.804], [6.041, 1.566, 15.973], [9.988, 5.544, 14.584], [4.329, 9.509, 17.799], [6.114, 0.385, 17.97], [9.142, 1.032, 11.46], [3.279, 8.672, 12.755], [9.612, 5.327, 18.219], [4.218, 0.427, 15.81], [6.263, 5.822, 15.22], [4.498, 3.112, 16.145], [6.876, 4.101, 14.026], [6.186, 7.63, 14.227], [2.786, 9.805, 14.49], [8.014, 8.406, 14.384], [2.545, 2.053, 15.925], [2.442, 1.589, 13.734]]}, "structure_after_r2SCAN": {"cell_angstrom": [10.5, 10.5, 29.0], "elements": "Si Si Si Si O Si O O O O O O O O Si O Si O O O O Si Si O Si O Si Si O Si O Si O O Si O O Si Si O Si O O O Si O Si O O O O O O O O Si O O O Si O O O O O O Si O O O Si O O O O Hf Hf Hf O O Hf O Hf O Hf O O Hf O O Hf Hf O O Hf Hf O O Hf Hf O O O O Hf O O Hf O Hf O O Hf O O O O O O O Hf O O O O Hf Hf O O O O O Hf Hf O O O O O O O O Hf Hf O Gd O O Dy Dy Dy O O O O O Dy O O O Dy Dy Gd O", "tags": "10110101010010101001100110010000001010010001110011011111001011010101111012222222211112211112212111111122111221212121221211121121221112221212222211111111111111111111", "positions_angstrom": [[5.274, 1.173, 10.936], [0.029, 0.477, 6.152], [2.706, 2.04, 12.317], [1.258, 1.187, 9.772], [0.359, 4.674, 5.513], [9.392, 2.654, 10.885], [9.82, 3.483, 7.535], [8.866, 9.16, 11.84], [0.684, 6.24, 7.723], [6.68, 0.476, 11.456], [0.181, 1.954, 5.501], [3.672, 9.9, 7.804], [10.049, 7.426, 10.071], [10.15, 7.222, 5.524], [4.706, 3.853, 9.413], [7.643, 7.976, 5.602], [10.349, 6.1, 9.135], [6.54, 6.491, 7.4], [8.519, 3.264, 5.232], [4.642, -0.028, 10.069], [1.049, 8.551, 11.87], [5.299, 6.483, 8.412], [2.772, 0.63, 7.203], [1.498, 3.298, 16.08], [8.169, 10.45, 11.058], [7.267, 3.893, 7.454], [9.726, 9.904, 8.673], [2.125, 4.829, 10.963], [4.418, 3.445, 7.904], [9.18, 8.419, 6.029], [9.658, 9.838, 5.353], [4.358, 3.107, 6.333], [4.987, 6.878, 5.321], [2.139, 1.494, 8.431], [8.671, 3.535, 13.726], [1.559, 10.446, 6.361], [5.203, 2.958, 19.29], [0.732, 6.16, 6.093], [6.57, 6.749, 5.812], [5.205, 8.001, 9.032], [3.713, 6.039, 5.984], [9.44, 8.628, 7.648], [3.912, 6.239, 7.588], [5.453, 2.578, 10.107], [4.105, 9.195, 9.223], [2.503, 6.301, 11.554], [8.556, 4.02, 8.409], [9.779, 0.637, 7.597], [4.336, 1.683, 12.18], [8.437, 2.006, 14.278], [2.232, 6.563, 5.591], [0.277, 2.444, 10.058], [5.53, 5.267, 9.474], [9.726, 7.029, 12.868], [8.345, 3.168, 9.758], [10.067, 7.964, 11.614], [7.074, 5.351, 5.161], [8.817, 5.601, 8.732], [9.261, 3.601, 12.173], [9.993, 3.36, 5.924], [0.721, 5.101, 10.125], [2.13, 1.096, 11.12], [3.708, 4.437, 5.636], [0.512, 10.217, 9.602], [3.584, 1.677, 6.244], [2.16, 3.614, 12.113], [7.146, 3.866, 5.83], [3.249, 4.214, 9.992], [2.868, 8.466, 9.98], [8.335, 10.059, 9.505], [2.551, 7.966, 11.514], [5.812, 2.971, 5.6], [1.42, 5.615, 19.76], [1.46, 6.768, 23.318], [8.463, 6.768, 23.311], [4.963, 0.149, 21.841], [6.712, 2.814, 22.941], [8.462, 0.151, 21.842], [6.712, 4.284, 21.548], [10.215, 6.813, 21.356], [10.212, 2.813, 22.948], [6.866, 5.576, 17.684], [3.302, 6.922, 16.086], [8.498, 0.359, 19.616], [1.413, 9.779, 17.925], [6.714, 6.812, 21.356], [10.213, 4.284, 21.557], [5.247, 4.17, 17.502], [8.728, 7.038, 15.455], [3.355, 3.338, 17.824], [8.503, 9.796, 17.707], [8.463, 5.399, 21.838], [8.458, 3.961, 23.368], [1.49, 8.182, 19.544], [1.463, 5.401, 21.844], [8.535, 4.395, 18.211], [5.022, 0.488, 19.741], [4.859, 8.101, 19.2], [1.425, 4.21, 17.856], [3.406, 1.889, 19.328], [3.225, 0.605, 17.825], [10.244, 0.592, 17.649], [3.209, 1.565, 21.359], [3.211, 9.537, 21.557], [10.215, 1.786, 19.295], [8.48, 3.027, 19.683], [2.895, 8.38, 17.549], [1.46, 0.151, 21.844], [6.714, 1.561, 21.358], [6.496, 6.886, 19.236], [3.209, 6.815, 21.36], [1.372, 0.376, 19.689], [4.962, 5.4, 21.84], [8.462, 10.27, 15.777], [4.964, 6.766, 23.314], [7.119, 3.072, 17.502], [10.212, 9.536, 21.552], [4.963, 3.959, 23.367], [4.532, 8.375, 15.648], [6.713, 9.533, 21.552], [6.764, 1.736, 19.267], [2.712, 5.827, 17.678], [8.492, 5.922, 19.68], [1.462, 1.519, 23.319], [4.784, 5.586, 16.053], [10.413, 6.949, 19.252], [3.212, 2.813, 22.944], [1.574, -0.081, 15.888], [8.461, 9.21, 23.369], [1.459, 9.211, 23.369], [9.987, 3.073, 17.631], [1.447, 2.873, 19.374], [3.124, 7.04, 19.276], [3.211, 8.064, 22.945], [4.963, 9.208, 23.368], [1.463, 3.961, 23.371], [7.168, 8.368, 18.066], [8.463, 1.518, 23.318], [4.906, 5.618, 19.609], [4.962, 1.517, 23.313], [3.212, 4.286, 21.555], [10.212, 1.564, 21.362], [6.713, 8.062, 22.941], [10.211, 8.062, 22.942], [10.084, 8.54, 18.005], [10.412, 1.779, 15.628], [1.806, 7.111, 14.864], [9.947, 3.946, 14.652], [6.688, 1.527, 15.625], [10.436, 6.052, 14.716], [4.938, 9.586, 17.548], [6.716, 0.515, 17.626], [9.118, 1.17, 11.456], [3.557, 8.619, 12.544], [10.274, 5.589, 17.709], [4.846, 0.4, 15.316], [6.691, 6.225, 15.052], [5.152, 3.02, 15.903], [7.42, 4.492, 13.975], [6.642, 7.941, 13.906], [3.279, 9.662, 14.356], [8.44, 8.726, 14.154], [3.255, 1.919, 15.94], [2.354, 1.512, 13.796]]}, "notes_on_the_results": {"known_limit": "Where our DFT code holds a lanthanide's 4f shell in the core, it uses pslibrary's PAW files with an added f projector. That projector was set by agreement with VASP, so a repeat in VASP isn't wholly independent. "}, "run_times": ["melt and quench of 2 cells with the learned potential PET-MAD, 64 runs (164 atoms): 3,601 to 6,739 s each on 4 vCPUs (AMD EPYC).", "r²SCAN relaxation in VASP, 128 runs (164 atoms): 1,107 to 6,938 s each on 16 vCPUs (AMD EPYC, Intel Xeon).", "HSE06 single point in VASP, 4 runs (164 atoms): 1,391 to 2,169 s each on 16 vCPUs (AMD EPYC, Intel Xeon)."]}